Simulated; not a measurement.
{"formula": "K3GdSi2O7", "space_group": "P6_3/mcm", "property": "magnetic ordering temperature, exchange couplings and magnons", "method": {"name": "r²SCAN fit to collinear orders' energies, with a classical Monte Carlo", "program": "The DFT code and UppASD 6.0.2", "known_error": "Our tests had too few crystals with such spins to give its error."}, "notes": ["These values belong to the calculated collinear order, which may well not be the real one, and another order would have others.", "The couplings are from the energies of collinear orders, with the relaxed crystal held. 9 runs were made, in cells of up to 78 atoms. The k-meshes have 18 points.", "An element's sites are numbered as they come in the structure.", "The remaining notes are on the crystal's structure and ground state.", "The gap in r²SCAN is typically 20 to 30% too narrow, by our tests.", "r²SCAN can choose the wrong magnetic order, or give one to a crystal that really has none."], "caution": "The crystal's structure or ground state is in some doubt; see the notes after the results.", "values": {"curie_temperature_K": null}, "structure": {"cell": {"a": 9.94, "c": 14.452}, "sites": [["K", "2b", 0, 0, 0], ["K", "4c", "1/3", "2/3", 0.25], ["K", "12k", 0.3314, 0, 0.0896], ["Gd", "2a", 0, 0, 0.25], ["Gd", "4d", "1/3", "2/3", 0], ["Si", "12k", 0.3411, 0, 0.6433], ["O", "6g", 0.595, 0, 0.25], ["O", "12k", 0.178, 0, 0.6463], ["O", "24l", 0.1543, 0.4761, 0.593]], "relaxed_in": "r²SCAN", "starting_structure": "a measured one from the Crystallography Open Database"}, "ground_state": {"method": "r²SCAN", "program": "dft", "energy_above_hull_meV_per_atom": 0, "magnetic_order": "ferromagnetic", "kind_of_order_is_decided_in_this_method": false}, "notes_on_the_results": {"notes": ["They are fitted to E = −Σ J e·e over pairs of unit vectors, so a positive J favours parallel spins. There are 5 couplings, out to 9.2 Å, which take in those of longer bonds. The fit misses the energies by 0.00 meV per spin, where those energies span 0.02 meV per spin. The spins are Gd1 7.0 and Gd2 7.0 μB, by the orders' net moments.", "No coupling reaches 0.01 meV, so its spins are as good as free, and there are no values.", "The remaining notes are on the crystal's structure and ground state.", "The magnetic order is undecided, since the lowest states are too close to rank with confidence."]}, "run_times": {"this_property": ["r²SCAN single point, 9 runs (78 atoms, 18 k-points, spin-polarised): 48 to 92 s each on 16 vCPUs, summing to 11 min."]}}